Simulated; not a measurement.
{"formula": "Ba2WO3F4", "space_group": "Cc", "property": "band gap", "method": {"name": "HSE06, without phonons or spin–orbit coupling, but for the values that name the coupling", "program": "dft"}, "notes": ["The change that spin–orbit coupling makes to the gap is from HSE06 made self-consistent with it.", "Coordinates of k are in the reciprocal axes of the conventional cell."], "structure": {"cell": {"a": 11.481, "b": 9.438, "c": 7.186, "beta": 126.06}, "sites": [["Ba", "4a", 0, 0.1181, 0], ["Ba", "4a", 0.2076, 0.3246, 0.6716], ["W", "4a", 0.3827, 0.031, 0.5483], ["O", "4a", 0.0583, 0.4077, 0.1783], ["O", "4a", 0.2833, 0.1835, 0.3929], ["O", "4a", 0.3674, 0.0607, 0.7919], ["F", "4a", 0.0022, 0.1507, 0.3785], ["F", "4a", 0.1886, 0.0834, 0.893], ["F", "4a", 0.32, 0.4628, 0.0567], ["F", "4a", 0.4619, 0.1664, 0.1905]], "relaxed_in": "r²SCAN", "starting_structure": "a calculated one from the Materials Project"}, "values": {"band_gap_eV": 5.32, "gap_type": "direct", "valence_top_at": "zone-boundary point k = (0, 1, 0)", "conduction_bottom_at": "zone-boundary point k = (0, 1, 0)", "least_direct_gap_eV": 5.32, "band_gap_with_spin_orbit_eV": 5.22, "least_direct_gap_with_spin_orbit_eV": 5.22}, "ground_state": {"method": "r²SCAN", "program": "dft", "energy_above_hull_meV_per_atom": 0, "band_gap_eV": 4.24, "band_gap_with_spin_orbit_eV": 4.13, "magnetic_order": "none"}, "notes_on_the_results": {"on_the_method": {"known_error": "In our tests on 35 oxides of early transition metals to which it gave over 4 eV, HSE06's gap was always wider than the measured one, mostly an edge of absorption, by 1.0 eV on average."}}, "run_times": {"this_property": ["HSE06 single point with band energies, 2 runs (20 atoms, bands at 2 k-points): 26 s (16 k-points) and 47 s (18 k-points) on 16 vCPUs (AMD EPYC).", "HSE06+SOC single point with band energies (20 atoms, 16 k-points, bands at 2 k-points): 1.8 min on 32 vCPUs (AMD EPYC).", "Together these used 78 vCPU-minutes."]}}